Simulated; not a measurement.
{"formula": "Cu2MgSnSe4", "space_group": "I-4", "property": "Raman spectrum", "method": {"name": "harmonic modes at Γ, from force constants, Born charges and Raman tensors by perturbation theory in r²SCAN, with Placzek's formula for a powder's areas at 532 nm and 300 K, off resonance", "program": "The DFT code, with our own scripts for the modes, their symmetries and their areas", "known_error": "In our tests on 40 insulators, half of 110 measured Raman lines were met within 1.4%, and nine in ten within 7%."}, "notes": ["Strongest means of largest area. Widths aren't calculated, and a narrow line may stand taller.", "Only a few kinds of bond are examined in naming a mode's motion, so it may also stretch others.", "Copper's filled 3d levels lie too high in r²SCAN, which often makes the gap far too narrow, so the electrons' response may be several times too large.", "Stability away from Γ wasn't calculated.", "The values leave out spin–orbit coupling.", "The remaining notes are on the crystal's structure and ground state.", "r²SCAN puts Cu's and Ag's filled d levels too high, so such a compound's gap is typically 0.6 to 1.1 eV too narrow, and can close."], "caution": "Some of these results are doubtful; see the notes after them.", "values": {"lines_allowed_by_symmetry": 15, "strongest_line_cm-1": null, "strongest_line_percent_of_area": null, "strongest_line_efficiency_1e-9_per_cm_per_sr": null, "total_efficiency_1e-9_per_cm_per_sr": null, "lines": [{"frequency_cm-1": 59, "symmetry": "E", "area_percent_of_strongest": null, "kinetic_energy_and_motion": "Cu 54%, Se 38%"}, {"frequency_cm-1": 76, "symmetry": "B", "area_percent_of_strongest": null, "kinetic_energy_and_motion": "Cu 39%, Se 31%, Sn 28%"}, {"frequency_cm-1": 83, "symmetry": "E", "area_percent_of_strongest": null, "kinetic_energy_and_motion": "Se 47%, Sn 26%, Cu 19%"}, {"frequency_cm-1": 86, "symmetry": "B", "area_percent_of_strongest": null, "kinetic_energy_and_motion": "Cu 48%, Se 41%"}, {"frequency_cm-1": 144, "symmetry": "E", "area_percent_of_strongest": null, "kinetic_energy_and_motion": "Cu 70%, Se 22%; stretches Cu–Se"}, {"frequency_cm-1": 160, "symmetry": "B", "area_percent_of_strongest": null, "kinetic_energy_and_motion": "Cu 52%, Se 37%; stretches Cu–Se"}, {"frequency_cm-1": 165, "symmetry": "A", "area_percent_of_strongest": null, "kinetic_energy_and_motion": "Se 100%"}, {"frequency_cm-1": 169, "symmetry": "A", "area_percent_of_strongest": null, "kinetic_energy_and_motion": "Se 100%"}, {"frequency_cm-1": 178, "symmetry": "E", "area_percent_of_strongest": null, "kinetic_energy_and_motion": "Se 63%, Cu 35%; stretches Cu–Se"}, {"frequency_cm-1": 184, "symmetry": "A", "area_percent_of_strongest": null, "kinetic_energy_and_motion": "Se 100%"}, {"frequency_cm-1": 187, "symmetry": "B", "area_percent_of_strongest": null, "kinetic_energy_and_motion": "Se 56%, Cu 41%; stretches Cu–Se"}, {"frequency_cm-1": 215, "symmetry": "E", "area_percent_of_strongest": null, "kinetic_energy_and_motion": "Se 57%, Sn 43%"}, {"frequency_cm-1": 221, "symmetry": "B", "area_percent_of_strongest": null, "kinetic_energy_and_motion": "Se 60%, Sn 39%"}, {"frequency_cm-1": 279, "symmetry": "B", "area_percent_of_strongest": null, "kinetic_energy_and_motion": "Mg 78%, Se 21%; stretches Mg–Se"}, {"frequency_cm-1": 285, "symmetry": "E", "area_percent_of_strongest": null, "kinetic_energy_and_motion": "Mg 81%, Se 19%; stretches Mg–Se"}], "optical_modes_by_where_symmetry_allows_them": {"Raman": "3A", "Raman and infrared": "6B + 6E"}, "mean_electronic_permittivity": null}, "structure": {"cell": {"a": 5.754, "c": 11.597}, "sites": [["Cu", "2a", 0, 0, 0], ["Cu", "2c", 0, 0.5, 0.25], ["Mg", "2b", 0, 0, 0.5], ["Sn", "2d", 0, 0.5, 0.75], ["Se", "8g", 0.2267, 0.25, 0.1239]], "relaxed_in": "r²SCAN", "starting_structure": "a calculated one from the Open Quantum Materials Database"}, "ground_state": {"method": "r²SCAN", "program": "dft", "energy_above_hull_meV_per_atom": 21, "magnetic_order": "none"}, "notes_on_the_results": {"notes": ["In r²SCAN the crystal has almost no gap, so any laser would be in resonance.", "In r²SCAN the least direct gap is only 0.27 eV, under our limit of 0.3 eV, below which the response to a field may not be converged.", "In r²SCAN the least direct gap is only 0.27 eV, under our limit of 0.7 eV, below which a response of third order depends strongly on the gap, and may not be converged. So the lines' areas, the permittivity and any longitudinal frequency are unsettled, and nothing that rests on them counts as a value.", "By the unsettled areas, the line of largest area, at 165 cm⁻¹ and of symmetry A, has an efficiency of 104172 × 10⁻⁹ per cm and steradian, and 29% of the area of all the transverse lines. Together, they have 356377 × 10⁻⁹ per cm and steradian.", "The line at 184 cm⁻¹ is 91% as strong as the strongest, so a small error could make them change places.", "In the vibration at 165 cm⁻¹, with the largest move of an atom taken as 0.1 Å, the first-order changes of length include +0.05 Å for Cu–Se (2.42 to 2.43 Å long), −0.08 Å for Mg–Se (2.57 Å long) and −0.04 Å for Sn–Se (2.58 Å long).", "With a least direct gap of only 0.27 eV in r²SCAN, the Raman strengths are rough, and in our test a gap of 1.2 eV gave ZnO the wrong strongest line. They grow fast as a gap narrows, so any error in the gap shows in them, and a laser of 2.33 eV that is near the real gap, or above it, gives other strengths, by resonance.", "Polar modes are given at their transverse frequencies, with only the Raman area that is scattered within about 15 cm⁻¹ of those. Their longitudinal and oblique waves scatter at other frequencies, up to 293 cm⁻¹, and are left out of the lines, the total and the shares."]}, "run_times": {"this_property": ["r²SCAN DFPT Γ-point phonons with their ground state, 2 runs (8 atoms): 40 s (200 k-points) and 2.5 min (864 k-points) on 16 vCPUs (AMD EPYC).", "r²SCAN DFPT Γ-point phonons, permittivity and Born charges with their ground state (8 atoms, 200 k-points, 10×10×10 k-mesh for the density and further k-points of its own for the field's response): 1.9 min on 16 vCPUs (AMD EPYC).", "r²SCAN DFPT Raman tensors and χ⁽²⁾ with their ground state (8 atoms, 4×4×4 k-mesh, 8×8×8 k-mesh for the density and further k-points of its own for the field's response): 40 min on 16 vCPUs (AMD EPYC).", "Together these used 12 vCPU-hours."]}}